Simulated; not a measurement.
{"material": "amorphous SiO₂/largely crystalline HfO₂ with an oxide layer of Ge, at 3.6×10¹⁴ cations/cm²", "family": "thinner and thicker dipole layers between amorphous silica and largely crystalline hafnia", "design": {"dopant": "Ge", "codopant": null, "share": 50, "cations": 4}, "added_cations_1e14_per_cm2": {"Ge": 3.63}, "method": "Learned potentials made this structure. NEP89 quenched the two films, and PET-MAD relaxed them, and then, with every mass set to 25 u, melted the middle of the stack at 5000 K, held it at 3200 K for 4.5 ps, cooled it to 1400 K in 9 ps and then to 100 K, and relaxed it. r²SCAN at 500 eV (PAW, Γ point, dipole correction) then relaxed it for up to 12 steps, towards 0.12 eV/Å. Atoms tagged 0 stayed where the potentials put them, and those tagged 2 moved as one body. The undoped stacks' and crystalline oxides' values were calculated beforehand in the DFT code, with the same PAW files. A threshold shift is the vacuum step of a blank, which is the same stack with a layer of HfO₂, less this stack's. The blank's layer has as many cations as this one. What HSE06 adds to the blank is taken from a blank with eight. No cell was tested for whether bonds still join the silica to the hafnia.", "check_against_measurements": "At this dose the method failed its check. With La, Al and Y, mean shifts from the blank were 0.165 V off, where predicting no shift gives 0.166, though the three came out in the measured order. From the stack with no layer, which wasn't the check's zero, they were 0.05 V off. The measured values were interpolated or scaled from other doses, and the other elements and quantities are unchecked at this one. No measured shift was compared for Ge.", "limits": "There is no silicon channel, gate metal or fixed charge, and the layer was put at the interface by hand. The potentials have no explicit long-range electrostatics. PET-MAD's energies favour large dipoles more than r²SCAN's do, so it probably exaggerates differences between layers. The slab's free faces can set its gap. The melt's height is fixed by an assumed volume for each oxide, which the added thickness mostly repeats.", "note": "This is one small glass. Its step scatters from glass to glass by 0.6 to 1.2 V, depending on the layer, so only the mean of many is a prediction. A state's shares are as the DFT code divides it among the atoms, and another division would give other shares.", "zero_of_the_shifts": "The blank only adds HfO₂ to HfO₂, which should shift nothing, yet its vacuum step lies 0.21 ± 0.05 V from that of the stack with no layer, for an unknown cause. So the zero of these shifts is unsure by about that much, and those from the blank were mostly more negative than the measured ones.", "threshold_shift_of_all_cells_V": {"mean": 0.013, "standard_error": 0.075, "cells": 125, "mean_from_the_stack_with_no_layer": 0.232}, "r2SCAN": {"vacuum_step_hafnia_less_silica_eV": -3.353, "slab_gap_eV": 0.541, "highest_filled_state_shares": {"O": 0.94, "Si": 0.06, "Hf": 0.0, "Ge": 0.0}, "lowest_empty_state_shares": {"O": 0.52, "Si": 0.01, "Hf": 0.26, "Ge": 0.21}, "threshold_shift_V": 1.978, "largest_force_left_eV_per_angstrom": 0.118, "dopants": {"Ge": {"effective_coordination_number": 4.36, "oxygen_bond_angstrom": 1.791, "share_of_its_oxygens_on_Si": 0.25, "share_of_its_oxygens_on_Hf": 0.75}}, "Si_O_Si_bridges": 42, "oxygens_on_one_Si": 12, "O_O_bonds": 0}, "structure_from_the_learned_potentials": {"cell_angstrom": [10.5, 10.5, 28.0], "elements": "O O O O Si O O Si O O O Si O O Si O O Si O O O O O O O O O O Si O Si O Si O O Si O Si O O O O Si O Si O O Si O O Si Si Si O O Si O O O O O Si Si O Si Si O Si Si Si O O O O O O O O O O Hf Hf Hf Hf Hf O Hf O O Hf Hf O O O O O O O O Hf O O O Hf Hf O Hf O O Hf Hf O Hf O O Hf O O O O O O Hf O O Hf Hf Hf O O Hf Hf Hf O Hf O O O O O O O O O O O O Ge Ge O O O O O Ge Ge", "tags": "010000101011000010001100101101100111011101101010101010001111111000110110212121212221211122121222221122121221111222212111122112112111222211111221111111111111", "positions_angstrom": [[1.927, 1.31, 7.746], [6.775, 2.168, 13.34], [3.949, 4.829, 5.975], [0.362, 1.265, 5.625], [1.901, 1.433, 6.113], [4.692, 8.739, 5.491], [8.488, 7.239, 14.14], [2.369, 4.428, 6.105], [0.1, 2.632, 15.99], [0.579, 6.617, 7.548], [0.327, 8.466, 17.924], [6.883, 7.216, 13.81], [9.398, 4.539, 7.326], [5.057, 4.369, 8.175], [8.849, 8.543, 6.17], [2.846, 0.21, 5.598], [0.543, 0.7, 14.127], [0.757, 1.27, 8.862], [10.086, 7.746, 5.449], [2.122, 8.178, 5.97], [7.192, 1.196, 10.518], [7.151, 10.141, 12.571], [7.41, 8.107, 5.538], [7.438, 3.297, 8.551], [5.226, 2.766, 10.06], [5.612, 6.641, 6.784], [4.935, 8.114, 9.797], [0.988, 9.312, 12.146], [5.364, 5.053, 6.744], [6.741, 7.136, 12.177], [2.18, 2.815, 12.391], [6.166, 9.104, 7.609], [8.04, 3.655, 7.074], [2.638, 3.625, 11.006], [0.38, 5.046, 9.721], [8.703, 8.107, 9.339], [9.86, 1.13, 8.058], [0.746, 1.222, 15.64], [1.941, 1.247, 12.029], [0.552, 2.546, 9.784], [2.357, 2.89, 5.551], [7.72, 9.202, 10.022], [6.028, 0.743, 13.033], [6.804, 4.389, 6.263], [1.024, 3.834, 10.609], [1.598, 4.3, 7.56], [4.188, 9.025, 16.602], [5.981, 8.136, 6.301], [4.959, 0.896, 11.831], [1.528, 5.65, 5.35], [5.563, 1.248, 10.357], [9.491, 1.085, 6.47], [6.096, 3.878, 9.32], [8.904, 10.156, 6.019], [3.611, 9.394, 7.797], [0.962, 7.053, 6.031], [0.27, 10.443, 16.598], [10.136, 8.296, 10.095], [8.153, 6.668, 9.836], [1.068, 10.444, 9.723], [6.468, 4.914, 10.538], [7.896, 10.381, 11.11], [1.569, 0.037, 13.024], [8.875, 8.168, 7.744], [4.966, 9.235, 8.688], [0.256, 5.11, 8.064], [6.157, 8.348, 14.726], [7.422, 6.061, 11.134], [3.306, 9.262, 6.197], [0.185, 9.642, 10.786], [5.056, 0.274, 9.243], [8.444, 2.309, 6.25], [2.587, 6.566, 22.588], [2.356, 1.027, 16.046], [2.583, 1.317, 22.591], [6.218, 2.699, 18.706], [6.084, 9.006, 22.646], [8.188, 8.335, 17.412], [4.332, 1.357, 20.637], [9.47, 0.099, 11.312], [9.585, 5.195, 21.116], [4.335, 2.61, 22.221], [0.836, 7.859, 22.218], [9.458, 4.153, 16.748], [7.834, 7.859, 22.218], [0.474, 5.727, 16.624], [0.946, 6.599, 18.542], [2.655, 7.922, 18.507], [7.834, 1.359, 20.636], [0.835, 2.609, 22.219], [7.168, 3.763, 14.335], [2.585, 9.007, 22.65], [2.702, 5.029, 15.192], [0.836, 4.08, 20.83], [0.831, 1.358, 20.634], [2.585, 3.758, 22.648], [9.584, 6.563, 22.588], [7.832, 6.609, 20.634], [2.598, 5.449, 18.942], [4.076, 8.714, 14.636], [6.083, 6.566, 22.588], [9.585, 3.755, 22.642], [2.859, 0.184, 18.735], [2.587, 10.445, 21.122], [7.683, 6.683, 18.512], [6.084, 1.317, 22.591], [6.085, 5.196, 21.117], [5.172, 3.786, 15.118], [9.582, 5.8, 18.887], [5.947, 4.093, 17.292], [7.94, 1.57, 18.554], [7.834, 9.332, 20.831], [6.085, 10.446, 21.121], [9.585, 9.003, 22.642], [6.085, 3.757, 22.645], [6.236, 9.54, 17.166], [4.333, 6.607, 20.631], [5.128, 0.392, 14.342], [5.985, 5.399, 18.969], [9.379, 0.084, 19.018], [5.923, 7.913, 18.385], [4.334, 4.08, 20.831], [4.334, 7.858, 22.218], [5.182, 0.806, 16.758], [4.779, 5.834, 16.715], [7.835, 2.61, 22.219], [4.04, 1.941, 15.34], [4.478, 1.473, 18.523], [4.335, 9.33, 20.832], [4.091, 2.999, 17.251], [4.254, 6.715, 18.528], [2.165, 9.465, 17.296], [9.586, 10.445, 21.119], [0.839, 9.332, 20.832], [2.585, 5.195, 21.118], [7.834, 4.082, 20.829], [6.113, 0.08, 18.945], [0.598, 6.298, 13.729], [7.99, 0.231, 16.937], [7.704, 5.37, 17.041], [3.05, 2.755, 13.754], [9.585, 1.313, 22.591], [0.834, 6.606, 20.634], [7.459, 3.085, 16.174], [6.322, 5.7, 14.294], [9.162, 3.046, 18.325], [8.535, 5.273, 12.142], [9.433, 5.874, 13.551], [9.432, 9.624, 17.545], [4.039, 6.869, 13.937], [2.118, 7.906, 15.649], [2.813, 9.903, 13.792], [0.668, 3.609, 12.244], [9.058, 4.516, 14.634], [4.417, 5.501, 14.97], [1.51, 6.302, 15.236]]}, "structure_after_r2SCAN": {"cell_angstrom": [10.5, 10.5, 28.0], "elements": "O O O O Si O O Si O O O Si O O Si O O Si O O O O O O O O O O Si O Si O Si O O Si O Si O O O O Si O Si O O Si O O Si Si Si O O Si O O O O O Si Si O Si Si O Si Si Si O O O O O O O O O O Hf Hf Hf Hf Hf O Hf O O Hf Hf O O O O O O O O Hf O O O Hf Hf O Hf O O Hf Hf O Hf O O Hf O O O O O O Hf O O Hf Hf Hf O O Hf Hf Hf O Hf O O O O O O O O O O O O Ge Ge O O O O O Ge Ge", "tags": "010000101011000010001100101101100111011101101010101010001111111000110110212121212221211122121222221122121221111222212111122112112111222211111221111111111111", "positions_angstrom": [[1.927, 1.31, 7.746], [6.829, 2.068, 13.234], [3.949, 4.829, 5.975], [0.362, 1.265, 5.625], [1.901, 1.433, 6.113], [4.692, 8.739, 5.491], [8.662, 7.154, 14.104], [2.369, 4.428, 6.105], [0.261, 2.549, 15.925], [0.579, 6.617, 7.548], [0.48, 8.349, 17.746], [7.053, 7.161, 13.808], [9.398, 4.539, 7.326], [5.057, 4.369, 8.175], [8.849, 8.543, 6.17], [2.846, 0.21, 5.598], [0.648, 0.691, 14.007], [0.757, 1.27, 8.862], [10.086, 7.746, 5.449], [2.122, 8.178, 5.97], [7.243, 1.137, 10.481], [7.248, 10.045, 12.509], [7.41, 8.107, 5.538], [7.438, 3.297, 8.551], [5.296, 2.766, 10.12], [5.612, 6.641, 6.784], [4.976, 8.28, 9.907], [1.061, 9.265, 12.08], [5.364, 5.053, 6.744], [6.862, 7.136, 12.186], [2.252, 2.778, 12.299], [6.166, 9.104, 7.609], [8.04, 3.655, 7.074], [2.684, 3.626, 10.937], [0.394, 5.047, 9.723], [8.758, 8.051, 9.324], [9.86, 1.13, 8.058], [0.899, 1.154, 15.525], [2.039, 1.214, 11.915], [0.556, 2.537, 9.793], [2.357, 2.89, 5.551], [7.779, 9.136, 9.99], [6.109, 0.638, 12.889], [6.804, 4.389, 6.263], [1.065, 3.834, 10.576], [1.598, 4.3, 7.56], [4.297, 8.955, 16.381], [5.981, 8.136, 6.301], [5.017, 0.784, 11.72], [1.528, 5.65, 5.35], [5.613, 1.213, 10.254], [9.491, 1.085, 6.47], [6.096, 3.881, 9.313], [8.904, 10.156, 6.019], [3.611, 9.394, 7.797], [0.962, 7.053, 6.031], [0.43, 10.336, 16.435], [10.196, 8.234, 10.066], [8.243, 6.602, 9.838], [1.092, 10.425, 9.679], [6.445, 4.939, 10.528], [7.965, 10.322, 11.042], [1.662, 0.006, 12.907], [8.875, 8.168, 7.744], [4.966, 9.235, 8.688], [0.256, 5.11, 8.064], [6.344, 8.277, 14.786], [7.444, 6.04, 11.108], [3.306, 9.262, 6.197], [0.241, 9.589, 10.728], [5.107, 0.364, 9.058], [8.444, 2.309, 6.25], [2.743, 6.418, 22.386], [2.501, 0.957, 15.932], [2.739, 1.169, 22.389], [6.353, 2.573, 18.532], [6.24, 8.859, 22.445], [8.354, 8.199, 17.23], [4.488, 1.209, 20.435], [9.534, 0.049, 11.267], [9.741, 5.047, 20.915], [4.491, 2.462, 22.019], [0.992, 7.711, 22.017], [9.588, 4.054, 16.628], [7.99, 7.712, 22.017], [0.627, 5.63, 16.44], [1.104, 6.472, 18.338], [2.803, 7.777, 18.283], [7.99, 1.211, 20.434], [0.991, 2.461, 22.018], [7.32, 3.693, 14.118], [2.741, 8.859, 22.449], [2.848, 4.959, 14.992], [0.992, 3.933, 20.629], [0.987, 1.21, 20.433], [2.741, 3.61, 22.447], [9.74, 6.416, 22.387], [7.988, 6.461, 20.432], [2.747, 5.317, 18.76], [4.198, 8.653, 14.418], [6.239, 6.418, 22.387], [9.741, 3.607, 22.44], [3.013, 0.028, 18.573], [2.743, 10.297, 20.92], [7.824, 6.567, 18.32], [6.24, 1.169, 22.389], [6.241, 5.048, 20.916], [5.306, 3.691, 14.908], [9.737, 5.636, 18.68], [6.098, 3.957, 17.102], [8.043, 1.402, 18.345], [7.99, 9.184, 20.629], [6.241, 10.298, 20.919], [9.741, 8.856, 22.44], [6.241, 3.609, 22.444], [6.39, 9.375, 16.854], [4.489, 6.459, 20.43], [5.231, 0.225, 14.196], [6.136, 5.273, 18.787], [9.512, -0.061, 18.827], [6.063, 7.779, 18.123], [4.49, 3.932, 20.63], [4.49, 7.71, 22.017], [5.384, 0.698, 16.569], [4.899, 5.69, 16.557], [7.991, 2.462, 22.018], [4.181, 1.834, 15.154], [4.643, 1.316, 18.315], [4.491, 9.182, 20.63], [4.252, 2.86, 17.06], [4.404, 6.587, 18.333], [2.308, 9.356, 17.098], [9.742, 10.297, 20.917], [0.995, 9.184, 20.63], [2.741, 5.047, 20.917], [7.99, 3.934, 20.628], [6.268, -0.069, 18.742], [0.717, 6.238, 13.549], [8.152, 0.087, 16.71], [7.838, 5.265, 16.874], [3.142, 2.676, 13.651], [9.741, 1.165, 22.39], [0.99, 6.458, 20.432], [7.592, 3.003, 15.972], [6.497, 5.639, 14.261], [9.237, 2.905, 18.167], [8.509, 5.16, 12.14], [9.554, 5.776, 13.452], [9.586, 9.497, 17.342], [4.262, 6.794, 13.777], [2.259, 7.808, 15.451], [2.887, 9.884, 13.719], [0.74, 3.574, 12.215], [9.222, 4.413, 14.531], [4.568, 5.403, 14.8], [1.644, 6.212, 15.045]]}, "run_times": ["melt and quench of 2 cells with the learned potential PET-MAD, 64 runs (156 atoms): 2,518 to 5,607 s each on 4 vCPUs (AMD EPYC, Intel Xeon).", "r²SCAN relaxation, 128 runs (156 atoms): 89 to 1,239 s each on 16 vCPUs (AMD EPYC, Intel Xeon).", "HSE06 single point, 3 runs (156 atoms): 444 to 1,556 s each on 16 vCPUs (AMD EPYC, Intel Xeon)."]}